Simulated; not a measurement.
{"formula": "Hf2Au2In", "space_group": "P4_2/mnm", "property": "Mössbauer parameters", "of": {"nucleus": "197Au"}, "method": {"name": "r²SCAN", "program": "dft", "known_error": "Those of linear gold(I) were 11 to 38% too small, and those of square-planar gold(III) up to 1.9 mm/s off, most of all where the measured one is near zero."}, "notes": ["Spin–orbit coupling is left out, which can move the gradients at and beside Hf, Au and In. In our tests it moved some heavy elements' by next to nothing, and Bi's in Bi₂Se₃ by over half.", "The line was fitted to shifts from −1.47 to +2.45 mm/s, so one outside that range may be further off."], "structure": {"cell": {"a": 7.548, "c": 6.978}, "sites": [["Hf", "4f", 0.1483, 0.1483, 0], ["Hf", "4g", 0.304, 0.696, 0], ["Au", "8j", 0.3708, 0.3708, 0.2067], ["In", "4d", 0, 0.5, 0.25]], "relaxed_in": "r²SCAN", "starting_structure": "a calculated one from the Open Quantum Materials Database"}, "values": {"sites": {"Au": {"isomer_shift_mm_per_s": null, "quadrupole_splitting_mm_per_s": 1.55, "Vzz_1e21_V_per_m2": 13.8, "asymmetry": 0.59, "Vzz_axis": "at right angles to c"}}}, "ground_state": {"method": "r²SCAN", "program": "dft", "energy_above_hull_meV_per_atom": 23, "magnetic_order": "none"}, "notes_on_the_results": {"notes": ["The parameters are for atoms at rest. Velocities are for the γ ray of 77.3 keV. The splitting has the sign of eQVzz, for the ground level's tabulated quadrupole moment Q of +547 mb (Stone, IAEA, INDC(NDS)-0833, 2021).", "At Au the isomer shift comes out as +5.40 mm/s.", "By Löwdin's projections in the DFT code, Au's d orbitals hold 9.46 electrons, and dxy + dx²−y² − (dxz + dyz)/2 − dz² is −0.03, with z along the axis of Vzz. These counts move charge from anions to cations, so they compare only between sites with like neighbours, and to about 0.03 electron. A positive imbalance makes Vzz more positive, but uneven p orbitals, which aren't counted, often outweigh it.", "The isomer shift is against a source in Pt, from the density at the nucleus by a straight line that is fitted to the measured shifts of 12 sites. It misses those by nearly a fifth of their range, so the shift isn't given as a value."]}, "run_times": {"this_property": ["r²SCAN single point with electric field gradients (20 atoms, 490 k-points): 3.4 min on 4 vCPUs (Intel Xeon).", "r²SCAN single point with electric field gradients on a coarser k-mesh as a check (20 atoms, 250 k-points): 2.5 min on 4 vCPUs (Intel Xeon).", "r²SCAN single point (20 atoms, 250 k-points): 37 s on 16 vCPUs (AMD EPYC).", "Together these used 33 vCPU-minutes."]}}